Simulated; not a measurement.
{"formula": "LaCoIn2", "space_group": "Cmcm", "property": "orbital make-up of the electronic states", "method": {"name": "r²SCAN, with Löwdin's projections of the states", "program": "our DFT code", "known_error": "In our tests on 61 crystals, our DFT code and VASP agreed within 0.05 eV on a centre and 1 point on a share nine times in ten, but another choice of orbitals often changes a share by 10 to 60% of itself, and typically moves a centre by 0.1 eV, or by 0.3 for an early metal's d and 0.7 for a metal's p."}, "notes": ["Our DFT code projects the states on free atoms' orbitals, made orthogonal by Löwdin's method, and our own script averages over energy, so counts and shares are approximate.", "A shell's centre is the mean energy of the middle 80% of its filled states, over all its element's atoms, and its marks are the means around their 10% and 90% points. Its count includes its share of the bonds, so a formally empty shell has one too.", "Energies are from the Fermi level, and states are counted down to −12 eV, or −17 for La 5d, In 5s and In 5p. A shell may have gaps between its marks, so its centre is a mean and needn't be a level. Weight in a distant band can pull a mark far out, and the centre too.", "Densities of states are of both spins, and are converged to about 5%, except beside narrow peaks and in dips. Those at the Fermi level are averaged over about 0.1 eV, so beside a steep edge they take in its tail.", "The rest of the states lies in shells that aren't named, such as most elements' outer s, or in no orbital, as between the atoms. Most metals' empty p shells aren't projected on, so their neighbours' counts and shares take in part of that weight.", "The d shell of La is wide enough to take in part of the neighbours' states, so its weight in the filled states and at the Fermi level can be too high.", "The f shell of La is empty in the free atom, so its count is mixed in from other states, and its weight in the filled states and at the Fermi level depends much on the projection.", "These states are calculated without spin–orbit coupling, which would split In 5p.", "The remaining notes are on the crystal's structure and ground state.", "r²SCAN puts the magnetic metals Cr, Fe and Co too low in energy beside many of their compounds, so one that has been made can seem unstable, most of all where that element is among its competing phases."], "values": {"filled_shells": {"La 5d": {"electrons_per_atom": 2.3, "centre_eV": -2.78, "lower_mark_eV": -6.3, "upper_mark_eV": -0.8}, "La 4f": {"electrons_per_atom": 0.3, "centre_eV": -1.71, "lower_mark_eV": -3.2, "upper_mark_eV": -0.7}, "Co 3d": {"electrons_per_atom": 8.0, "centre_eV": -1.72, "lower_mark_eV": -2.7, "upper_mark_eV": -0.9}, "In 5s": {"electrons_per_atom": 1.0, "centre_eV": -6.25, "lower_mark_eV": -8.2, "upper_mark_eV": -2.9}, "In 5p": {"electrons_per_atom": 2.1, "centre_eV": -2.97, "lower_mark_eV": -6.5, "upper_mark_eV": -0.9}}, "states_at_the_fermi_level_per_eV_per_atom": 0.36, "mean_states_per_eV_per_atom_in_ranges_from_the_fermi_level": {"−1.5 to 0 eV": 0.86, "−0.3 to 0 eV": 0.34, "0 to 0.3 eV": 0.35, "0 to 1.5 eV": 0.65}, "shares_at_the_fermi_level_percent": {"Co 3d": 31, "In 5p": 26, "La 5d": 26, "In 5s": 7, "La 4f": 3, "the rest": 8}, "states_at_the_fermi_level_per_eV_per_atom_of_its_element": {"La 5d": 0.37, "La 4f": 0.04, "Co 3d": 0.44, "In 5s": 0.05, "In 5p": 0.19}}, "structure": {"cell": {"a": 4.609, "b": 9.878, "c": 7.729}, "sites": [["La", "4c", 0, 0.0444, 0.25], ["Co", "4c", 0, 0.8162, 0.25], ["In", "8f", 0, 0.3434, 0.0473]], "relaxed_in": "r²SCAN", "starting_structure": "a calculated one from the Alexandria database"}, "ground_state": {"method": "r²SCAN", "program": "our DFT code", "energy_above_hull_meV_per_atom": 152, "magnetic_order": "none"}, "notes_on_the_results": {"notes": ["Within 1.5 eV of the Fermi level the density of states, per eV and atom and averaged over about 0.1 eV, is highest (1.98) at −1.25 eV. It stays above half of that from −1.63 to −0.93 eV, which reaches beyond those 1.5 eV. Within 1.5 eV of the Fermi level it is lowest (0.30) at −0.30 eV."]}, "run_times": {"this_property": ["Our DFT code, r²SCAN single point with density of states (8 atoms, 405 k-points, 2,304-point k-mesh for the density of states): 31 s on 16 vCPUs (AMD EPYC)."]}}